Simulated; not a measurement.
{"formula": "DyAl3(BO3)4", "space_group": "R32", "property": "Seebeck coefficient against doping and temperature", "of": {"carriers": "holes"}, "method": {"name": "Boltzmann equation at a constant relaxation time, on r²SCAN's bands with spin–orbit coupling", "program": "VASP 6.6.1 and BoltzTraP2 26.3.1", "known_error": "In our only tests with gaps over 1 eV in r²SCAN, on three oxides and TiCoSb, whose gaps reach 2.2 eV, it fell short of all 14 measured coefficients, typically by a third."}, "notes": ["The bands are VASP's, with its own PAW files, since our DFT code can't give spin–orbit coupling with the PAW files that we made to hold 4f in the core. So their gap without the coupling can differ from the ground state's.", "BoltzTraP2 interpolated the bands from 85 k-points that symmetry leaves distinct, and misses further points near the edges by about 1 meV.", "Each mass is that of one parabolic band with as many holes and the same conductivity or Seebeck coefficient.", "The values without an axis are for grains of all orientations side by side.", "While one sign of carrier conducts, the coefficient depends on how the relaxation time changes with energy, and not on its length. The second set of values has scattering in proportion to the density of states, which in doped crystals missed measurements by more, nearly always falling short, and sometimes had the wrong sign.", "Doping only moves the Fermi level in the static crystal's bands, which is crude at 10²¹ per cm³. Phonon drag and polarons are left out, and whether the crystal can be so doped or so heated isn't calculated.", "The remaining notes are on the crystal's structure and ground state.", "Dy is calculated as trivalent, with its 4f electrons held in the core, so their moment and levels are left out. Its PAW file is pslibrary's, regenerated with an added f projector that was set by agreement with VASP.", "The gap in r²SCAN is usually too narrow, but the 4f levels that are left out, above all Pr's and Tb's, can really lie inside a wide gap, and make the real one narrower still."], "caution": "Some of these results are doubtful; see the notes after them.", "values": {"net_doping_per_cm3": [1e+18, 1e+19, 1e+20, 1e+21], "seebeck_coefficient_microvolt_per_K": {"300 K": [805, 606, 408, 206], "600 K": [892, 694, 496, 302], "900 K": [959, 761, 563, 367]}, "seebeck_coefficient_with_scattering_by_density_of_states_microvolt_per_K": {"300 K": [937, 740, 543, 357], "600 K": [998, 800, 601, 400], "900 K": [976, 778, 579, 376]}, "seebeck_coefficient_by_axis_microvolt_per_K": {"a": {"300 K": [805, 607, 408, 206], "600 K": [892, 694, 496, 302], "900 K": [955, 757, 558, 363]}, "c": {"300 K": [802, 604, 405, 203], "600 K": [888, 692, 494, 300], "900 K": [988, 790, 592, 399]}}, "conductivity_over_relaxation_time_1e18_per_ohm_m_s": {"300 K": [0.00073, 0.0073, 0.072, 0.66], "600 K": [0.00052, 0.0052, 0.051, 0.5], "900 K": [0.00061, 0.0061, 0.061, 0.62]}, "conductivity_over_relaxation_time_by_axis_1e18_per_ohm_m_s": {"a": {"300 K": [0.00095, 0.0095, 0.095, 0.87], "600 K": [0.00068, 0.0068, 0.068, 0.66], "900 K": [0.00079, 0.0079, 0.079, 0.8]}, "c": {"300 K": [0.00028, 0.0028, 0.028, 0.26], "600 K": [0.00019, 0.0019, 0.019, 0.18], "900 K": [0.00024, 0.0024, 0.024, 0.24]}}, "fermi_level_below_the_valence_band_top_eV": {"300 K": [-0.21, -0.15, -0.09, -0.03], "600 K": [-0.45, -0.33, -0.21, -0.09], "900 K": [-0.69, -0.51, -0.34, -0.15]}, "conductivity_mass_in_electron_masses": {"300 K": [39, 39, 39, 42], "600 K": [55, 55, 55, 57], "900 K": [46, 46, 46, 46]}, "seebeck_mass_in_electron_masses": {"300 K": [11, 11, 11, 10], "600 K": [11, 11, 11, 11], "900 K": [12, 12, 12, 12]}, "highest_power_factor_over_relaxation_time_1e10_W_per_m_K2_s": {"300 K": 2.8, "600 K": 4.5, "900 K": 8.3}, "doping_at_that_power_factor_per_cm3": {"300 K": 1e+21, "600 K": 1e+21, "900 K": 1e+21}, "seebeck_coefficient_at_that_power_factor_microvolt_per_K": {"300 K": 206, "600 K": 302, "900 K": 367}, "gap_of_these_bands_eV": 6.26}, "structure": {"cell": {"a": 9.283, "c": 7.219}, "sites": [["Dy", "3a", 0, 0, 0], ["Al", "9d", 0.5557, 0, 0], ["B", "3b", 0, 0, 0.5], ["B", "9e", 0.4431, 0, 0.5], ["O", "9e", 0.5914, 0, 0.5], ["O", "9e", 0.8512, 0, 0.5], ["O", "18f", 0.0331, 0.2169, 0.1879]], "relaxed_in": "r²SCAN", "starting_structure": "a measured one from the Crystallography Open Database"}, "ground_state": {"method": "r²SCAN", "program": "our DFT code", "energy_above_hull_meV_per_atom": 0, "magnetic_order_without_4f_moments": "none"}, "notes_on_the_results": {"notes": ["The holes are so heavy that they may hop rather than move in bands, which the calculation assumes.", "The bands have a gap of 6.26 eV, against a gap of 6.28 eV without spin–orbit coupling. The 4f electrons of Dy are held in the core. That leaves out their moments, which would scatter the carriers, and their levels, which may lie in the gap and trap them.", "Within 0.3 eV of their top, the valence bands have maxima at the zone-boundary point k = (0.5, 0.5, 0) (one valley), at a point near k = (0, 0, 0.29) (2 valleys, 0.08 eV lower) and at Γ (one valley, 0.13 eV lower). Here k is in the reciprocal axes of the conventional cell. Valleys with a barrier of under 15 meV between them count as one.", "The highest power factor is sought among the dopings of 10¹⁷ to 10²¹ per cm³ that give the coefficient the carriers' own sign, and leave the Fermi level within 0.5 eV of the gap. At 300, 600 and 900 K it is still rising at one of those limits."]}, "run_times": {"this_property": ["VASP, r²SCAN single point, 2 runs (20 atoms): 77 s (3×3×3 k-mesh, light settings) and 2.8 min (5×5×5 k-mesh) on 4 vCPUs.", "VASP, r²SCAN single point with band energies (20 atoms, 4×4×4 k-mesh, bands at 122 k-points): 11 min on 4 vCPUs (AMD EPYC).", "VASP, r²SCAN+SOC single point with band energies, 2 runs (20 atoms, 4×4×4 k-mesh): 11 min (bands at 34 k-points) and 25 min (bands at 91 k-points) on 16 vCPUs (AMD EPYC).", "BoltzTraP2, band interpolation and Boltzmann transport (20 atoms, 26 bands, 85 irreducible k-points): 8 s on 4 vCPUs (AMD EPYC).", "BoltzTraP2, band interpolation and search for valleys (20 atoms, 26 bands, 85 irreducible k-points): 2 s on 4 vCPUs (AMD EPYC).", "Together these used 11 vCPU-hours."]}}